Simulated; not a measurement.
{"formula": "MgBe2S3", "space_group": "Cc", "property": "point defect", "of": {"defect": "Cl on S's site", "site": ["S", "4a", 0.3538, 0.3978, 0.0944]}, "method": {"name": "HSE06 supercell at one k-point, with the atoms held where r²SCAN left them after a search in PBEsol, and corrected for its size", "program": "VASP 6.6.1, with our DFT code for the band gap and the permittivities, and pydefect 0.10.1 for the correction", "known_error": "Twenty donors' levels were 0.13 eV from measured ones on average, but the eight deeper than 0.1 eV were 0.3 off and the worst 1.2."}, "notes": ["Only the nearest neighbours are listed, so longer bonds may be left out.", "The remaining notes are on the crystal's structure and ground state.", "The gap in r²SCAN is typically 20 to 30% too narrow, by our tests."], "caution": "Some of these results are doubtful; see the notes after them.", "structure": {"cell": {"a": 6.264, "b": 10.977, "c": 6.203, "beta": 108.31}, "sites": [["Mg", "4a", 0, 0.0883, 0], ["Be", "4a", 0.0028, 0.4168, 0.994], ["Be", "4a", 0.4956, 0.243, 0.9931], ["S", "4a", 0.3538, 0.3978, 0.0944], ["S", "4a", 0.3583, 0.2302, 0.627], ["S", "4a", 0.4072, 0.0803, 0.1303]], "relaxed_in": "r²SCAN", "starting_structure": "a calculated one from the Alexandria database"}, "values": {"host_band_gap_eV": 4.12, "stable_charges": [1, 0, -1], "further_charges_may_be_stable": true, "transition_levels": [{"charges": "+1/0", "above_valence_band_eV": 3.74, "below_conduction_band_eV": 0.38}, {"charges": "0/-1", "above_valence_band_eV": 4.05, "below_conduction_band_eV": 0.06}]}, "ground_state": {"method": "r²SCAN", "program": "our DFT code", "energy_above_hull_meV_per_atom": 66, "magnetic_order": "none"}, "notes_on_the_results": {"notes": ["Charges from +1 to −1 were calculated, in a supercell of 48 atoms whose images lie 9.5 Å apart. There, at one mean-value k-point, away from Γ, VASP relaxed 14 defect structures with PBEsol, and then, with r²SCAN, the best at each charge that the defect held. A relaxation stops, often at its first step in the second functional, once it is predicted to gain under 4 meV more in the first or 8 meV in the second, and that gain is counted. One that runs out of steps may have up to 50 meV left. The size correction (after Kumagai and Oba) uses a static permittivity of 7.2 to 7.5 by axis. Of three sites it is on the one that is lowest at a charge of +1, by 0.05 and 0.10 eV in PBEsol. Its other charges were started only there, and on another site its levels may differ.", "VASP then ran HSE06 on four of the defect's structures and on the perfect cell, with the atoms held. Those are the states that were stable in r²SCAN or might become so, and the hybrid hasn't tested any other charge. The valence-band top is the perfect cell's highest level, moved by r²SCAN's step from its k-point to the true top, and the gap of 4.1 eV is HSE06's by our DFT code.", "As the Fermi level rises through the gap, the defect's charge goes from +1 to 0, then −1. (+1/0) lies 3.74 eV above the valence-band top and 0.38 eV below the conduction-band bottom. (0/−1) lies 4.05 eV above the valence-band top and 0.06 eV below the conduction-band bottom.", "Counting from the valence-band top, the study from r²SCAN's energies, in the same gap, has (+1/0) at 3.51 eV. That study's energy at a charge of 0 isn't plain r²SCAN's, whose self-interaction tends to spread a carrier. The trapped electron's energy is taken from its orbital, as calculated in the same structure without that carrier. Not all of that study's levels are settled.", "At a charge of +1, it has 2 Be at 2.29 to 2.36 Å and 2 Mg at 2.48 to 2.54 Å, where S had 2 Be at 2.10 Å and 2 Mg at 2.40 to 2.43 Å. At a charge of 0, with one unpaired electron and 52% of the atoms' spin on one Be, it has 1 Be at 2.19 Å and 2 Mg at 2.41 to 2.46 Å, where S had 2 Be at 2.10 Å and 2 Mg at 2.40 to 2.43 Å (of which 1 Be is now 3.13 Å away), and one Be atom has moved 0.9 Å away from the defect's site. At a charge of −1, it has 1 Be at 2.19 Å and 2 Mg at 2.41 to 2.45 Å, where S had 2 Be at 2.10 Å and 2 Mg at 2.40 to 2.43 Å (of which 1 Be is now 3.31 Å away), and one Be atom has moved 1.0 Å away from the defect's site.", "With self-interaction taken out, the study in r²SCAN traps an electron 0.61 eV from the conduction-band bottom, at a charge of 0. Methods can differ by half an eV or more on such a carrier, even on one structure.", "No starting structure put a second electron into the first one's distortion, so a state with two may lie lower than any here, which would deepen its level or add one.", "The level (0/−1) lies so near the conduction-band bottom that the charge −1 may not be stable. HSE06 often makes so wide a gap too narrow, by a few tenths of an eV or, in the widest, by over 2 eV, so levels may lie further from one edge or both than is given, and one just inside the true gap may be missed."]}, "run_times": {"this_property": ["Our DFT code, r²SCAN single point (12 atoms, 60 k-points): 6 s on 4 vCPUs (AMD EPYC).", "Our DFT code, HSE06 single point with band energies (12 atoms, 3×3×3 k-mesh, bands at 2 k-points): 29 s on 16 vCPUs (AMD EPYC).", "Our DFT code, r²SCAN single point with band energies (12 atoms, 108 k-points, bands at 4 k-points): 7 s on 16 vCPUs (Intel Xeon).", "Our DFT code, r²SCAN DFPT Γ-point phonons, permittivity and Born charges with their ground state (12 atoms, 60 k-points, further k-points of its own for the field's response): 31 s on 16 vCPUs (Intel Xeon).", "pydefect, finite-size charge corrections, 18 runs: 2 s each on 4 vCPUs, summing to 36 s.", "Its runs, timed or not, include those on the perfect crystal, and the semilocal search for the defect's structures."]}}